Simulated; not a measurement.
{"material": "Zr on AlGaN₂(0001)", "family": "contacts to nitride semiconductors", "design": {"semiconductor": "AlGaN2", "face": "(0001)", "contact": "Zr"}, "name": "Zr on AlGaN₂(0001)", "semiconductor": "AlGaN2", "semiconductor_face": "(0001)", "contact": "Zr", "contact_structure": "hcp", "contact_space_group": "P6_3/mmc", "spin": "none, so any magnetic order is left out", "terminating_element": null, "segregated_element": null, "method": "Periodic cells of alternating semiconductor and contact, each with two interfaces and its own orientation of the contact, which takes the strain. The learned potential PET-MAD chose each cell's endings and arrangement. Our DFT code then relaxed all but the semiconductor's middle in r²SCAN (PAW, 480 eV). A barrier joins r²SCAN's Fermi level to the bulk's HSE06 band edges through the electrostatic potential in that middle, with spin–orbit coupling in the valence edge. It is the named face's, and the interface energy is the mean of that face's and the opposite one's. The interface energy is against the bulk semiconductor and the strained contact, whose strain energy is the learned potential's, at the chemical potentials given, which are in the middle of any range that is left free, and against the pure element for any added atoms. That with no reservoir has each cell at the potentials that favour it least, of those that the two crystals allow with the difference between the two mixed elements held as given. A relaxation has settled once its forces are under 0.12 eV/Å and the next step promises under 0.03 eV, or once they are under 0.35 eV/Å and two steps have gained under 0.03 eV.", "check_against_measurements": {"summary": "This method failed its comparison with measurements on such contacts. Against published electron barriers of 13 contacts on GaN and AlN, it was 1.16 eV off (root mean square), though studies of n-type and p-type layers differ by more than that among themselves. Within one study, the difference between two contacts was 1.00 eV off, which is worse than the 0.42 eV of predicting none. AlGaN₂, BN, most compounds and interface energies are unchecked. That comparison came before the search was made to favour stoichiometric faces, and a rerun of most of its cases was still worse than predicting none. The calculated gaps of GaN and AlN are 3.15 and 5.61 eV, against a measured 3.43 (Liu et al., MRS Proceedings) and 6.02 (Physical Review B 82, 075208, 2010). So these values are this method's, and aren't known to be a real contact's.", "properties": {}}, "notes": ["across this face the ordered alloy is a stack of pure planes, and each face is tried with only three of its four endings, so which parent compound's layer the contact meets, and a surplus of up to a plane, needn't be a preference", "on this polar face the barrier is rough, as the potential's slope in the semiconductor's middle is followed in a straight line to the face", "every interface is clean and at 0 K; the search lets the outer 3 to 4 Å of each crystal mix, which for a reactive metal can take up most or all of the contact, as that may be only 11 Å thick", "the search is short and can miss the lowest arrangement, and the barriers have no image lowering or band bending", "the k-mesh is shifted to leave out the zone's centre, so states at a band's very edge aren't sampled; a negative barrier means that the Fermi level lies in the band, and its size is rough", "VASP supplied the band edges' small steps from the k-mesh to the true extrema, and the spin–orbit shift", "the two mixed elements' chemical potentials differ as the energies of formation of AlN and GaN do, or as nearly as the contact allows", "in choosing the cells, any more or less N than a stoichiometric face has was priced at whichever end of the semiconductor's range of chemical potentials favours it least", "AlGaN₂ is an ordered crystal, which stands for the alloy with equal parts", "the search could add or remove outer atoms, so the element that meets the contact needn't be the one that usually ends this face"], "caution": "Some of these results are doubtful; see the notes after them.", "electron_barrier_eV": 1.33, "hole_barrier_eV": 2.85, "hse06_band_gap_eV": 4.18, "interface_energy_J_per_m2": -2.7, "interface_energy_with_no_reservoir_J_per_m2": -1.89, "values_are": "means over the cells", "cells_without_a_result": 0, "barrier_standard_error_eV": 0.19, "barrier_standard_error_is": "from the 0.27 eV by which such a contact's cells usually scatter", "chemical_potentials_against_the_elements_eV": {"Al": -2.6, "Ga": -0.65, "N": -0.65, "Zr": 0.0}, "cells": [{"contact_face": "(0001)", "contact_strains_percent": [-3.0, -3.0], "area_angstrom2": 25.7, "formula": "Al12Ga12N29Zr17", "electron_barrier_eV": 1.33, "hole_barrier_eV": 2.85, "interface_energy_J_per_m2": -2.84, "rough_electron_barrier_at_the_opposite_face_eV": 0.18, "k_mesh": [6, 6, 1], "largest_force_eV_per_angstrom": 0.108, "relaxation_settled": true, "thickest_mixed_layer_angstrom": 1.2, "contact_atoms": 17, "contact_atoms_over_3.6_angstrom_from_the_semiconductors": 9, "structure_from_the_learned_potential": {"lattice_angstrom": [[0.0, 5.448, 0.0], [-4.718, -2.724, 0.0], [-1.555, -1.037, 36.52]], "species": ["Zr", "Zr", "Zr", "N", "N", "Zr", "Zr", "N", "N", "N", "Ga", "Ga", "Ga", "N", "N", "N", "Al", "Al", "Al", "N", "N", "N", "Ga", "Ga", "Ga", "N", "N", "N", "Al", "Al", "Al", "N", "N", "N", "Ga", "Ga", "Ga", "N", "N", "N", "Al", "Al", "Al", "N", "N", "N", "Ga", "Ga", "Ga", "N", "N", "N", "Al", "Al", "Al", "N", "N", "N", "Zr", "Zr", "Zr", "Zr", "Zr", "Zr", "Zr", "Zr", "Zr", "Zr", "Zr", "Zr"], "cartesian_positions_angstrom": [[-0.024, 0.152, -14.809], [-3.119, 0.151, -14.802], [-1.572, 2.769, -14.724], [-4.637, -0.836, -13.453], [-3.229, 1.891, -13.457], [-3.203, -1.828, -12.225], [-4.658, 0.895, -12.226], [-4.653, 2.687, -10.617], [-3.213, -0.037, -10.619], [-1.575, 2.793, -10.597], [-1.573, -0.852, -9.843], [-3.081, 1.78, -9.824], [-0.067, 1.779, -9.824], [-1.572, -0.895, -7.92], [-3.135, 1.808, -7.911], [-0.01, 1.809, -7.912], [-1.573, 2.73, -7.303], [-3.148, -0.004, -7.301], [0.002, 5.444, -7.301], [-3.148, -0.001, -5.439], [0.001, -0.001, -5.439], [-1.574, 2.728, -5.44], [-4.72, -0.908, -4.744], [-1.573, 4.542, -4.743], [-3.145, 1.816, -4.744], [-4.718, -0.908, -2.798], [-1.573, 4.54, -2.798], [-3.145, 1.816, -2.798], [-3.145, 0.0, -2.226], [0.0, 0.0, -2.226], [-1.573, 2.724, -2.226], [-3.145, 0.0, -0.334], [0.0, 0.0, -0.334], [-1.573, 2.724, -0.334], [-4.718, -0.908, 0.334], [-1.573, 4.54, 0.334], [-3.145, 1.816, 0.334], [-4.718, -0.908, 2.3], [-1.573, 4.54, 2.3], [-3.145, 1.816, 2.3], [-3.145, 0.0, 2.872], [0.0, 0.0, 2.872], [-1.573, 2.724, 2.872], [-3.146, 0.001, 4.774], [-0.001, 0.001, 4.774], [-1.574, 2.725, 4.774], [-4.718, -0.907, 5.42], [-1.573, 4.541, 5.42], [-3.146, 1.817, 5.42], [-1.573, -0.908, 7.4], [-3.146, 1.816, 7.401], [-0.0, 1.816, 7.402], [-1.574, 2.725, 7.95], [-0.001, -0.0, 7.95], [-3.146, 0.0, 7.95], [-1.575, 2.728, 9.859], [-0.002, 0.002, 9.859], [-3.146, 0.003, 9.859], [-0.003, 1.819, 10.89], [-3.148, 1.819, 10.893], [-1.576, -0.905, 10.895], [-3.146, 3.626, 13.668], [-1.571, 0.902, 13.666], [0.001, 3.624, 13.666], [-3.14, 1.82, 16.331], [-4.72, -0.896, 16.333], [-1.562, 4.552, 16.332], [-4.702, 0.917, 19.002], [-1.574, 0.919, 19.003], [-3.139, 3.633, 18.962]]}, "structure_relaxed_in_r2scan": {"lattice_angstrom": [[0.0, 5.448, 0.0], [-4.718, -2.724, 0.0], [-1.597, -1.011, 36.453]], "species": ["Zr", "Zr", "Zr", "N", "N", "Zr", "Zr", "N", "N", "N", "Ga", "Ga", "Ga", "N", "N", "N", "Al", "Al", "Al", "N", "N", "N", "Ga", "Ga", "Ga", "N", "N", "N", "Al", "Al", "Al", "N", "N", "N", "Ga", "Ga", "Ga", "N", "N", "N", "Al", "Al", "Al", "N", "N", "N", "Ga", "Ga", "Ga", "N", "N", "N", "Al", "Al", "Al", "N", "N", "N", "Zr", "Zr", "Zr", "Zr", "Zr", "Zr", "Zr", "Zr", "Zr", "Zr", "Zr", "Zr"], "cartesian_positions_angstrom": [[0.016, 0.213, -14.884], [-3.151, 0.211, -14.88], [-1.569, 2.803, -14.765], [-4.648, -0.817, -13.473], [-3.211, 1.909, -13.472], [-3.196, -1.814, -12.273], [-4.67, 0.913, -12.276], [-4.657, 2.688, -10.584], [-3.209, -0.036, -10.583], [-1.574, 2.785, -10.563], [-1.574, -0.857, -9.855], [-3.087, 1.783, -9.844], [-0.06, 1.783, -9.845], [-1.573, -0.896, -7.899], [-3.139, 1.809, -7.893], [-0.008, 1.809, -7.893], [-1.573, 2.728, -7.315], [-3.149, -0.003, -7.311], [0.002, 5.445, -7.312], [-3.148, -0.002, -5.426], [0.001, -0.002, -5.426], [-1.573, 2.727, -5.428], [-4.72, -0.909, -4.754], [-1.573, 4.54, -4.753], [-3.144, 1.815, -4.754], [-4.718, -0.908, -2.798], [-1.573, 4.54, -2.798], [-3.145, 1.816, -2.798], [-3.145, 0.0, -2.226], [0.0, 0.0, -2.226], [-1.573, 2.724, -2.226], [-3.145, 0.0, -0.334], [0.0, 0.0, -0.334], [-1.573, 2.724, -0.334], [-4.718, -0.908, 0.334], [-1.573, 4.54, 0.334], [-3.145, 1.816, 0.334], [-4.718, -0.908, 2.3], [-1.573, 4.54, 2.3], [-3.145, 1.816, 2.3], [-3.145, 0.0, 2.872], [0.0, 0.0, 2.872], [-1.573, 2.724, 2.872], [-3.145, 0.0, 4.763], [0.001, -0.0, 4.763], [-1.572, 2.724, 4.763], [-4.717, -0.908, 5.43], [-1.572, 4.54, 5.429], [-3.145, 1.816, 5.43], [-1.571, -0.908, 7.389], [-3.144, 1.816, 7.392], [0.001, 1.815, 7.39], [-1.57, 2.725, 7.968], [0.0, -0.0, 7.968], [-3.143, -0.002, 7.968], [-1.568, 2.728, 9.85], [-0.005, 0.0, 9.849], [-3.141, -0.004, 9.848], [-0.001, 1.818, 10.882], [-3.148, 1.817, 10.868], [-1.575, -0.908, 10.898], [-3.15, 3.616, 13.64], [-1.584, 0.907, 13.649], [0.005, 3.634, 13.645], [-3.179, 1.868, 16.293], [-4.73, -0.892, 16.278], [-1.626, 4.555, 16.288], [-4.714, 0.909, 18.855], [-1.589, 0.912, 18.85], [-3.155, 3.605, 18.957]]}}, {"contact_face": "(10-10)", "contact_strains_percent": [5.7, -3.0], "area_angstrom2": 34.3, "formula": "Al16Ga16N36Zr18", "electron_barrier_eV": 1.33, "hole_barrier_eV": 2.85, "interface_energy_J_per_m2": -2.56, "rough_electron_barrier_at_the_opposite_face_eV": 1.86, "k_mesh": [6, 6, 1], "largest_force_eV_per_angstrom": 0.086, "relaxation_settled": true, "thickest_mixed_layer_angstrom": 4.7, "contact_atoms": 18, "contact_atoms_over_3.6_angstrom_from_the_semiconductors": 4, "structure_from_the_learned_potential": {"lattice_angstrom": [[6.291, 0.0, 0.0], [-3.145, 5.448, 0.0], [0.662, 0.827, 34.3]], "species": ["Zr", "Zr", "N", "N", "Zr", "N", "Zr", "Zr", "N", "Ga", "Zr", "Ga", "Ga", "Ga", "N", "N", "N", "N", "Al", "Al", "Al", "Al", "N", "N", "N", "N", "Ga", "Ga", "Ga", "Ga", "N", "N", "N", "N", "Al", "Al", "Al", "Al", "N", "N", "N", "N", "Ga", "Ga", "Ga", "Ga", "N", "N", "N", "N", "Al", "Al", "Al", "Al", "N", "N", "N", "N", "Ga", "Ga", "Ga", "Ga", "Al", "Al", "N", "N", "N", "N", "Al", "Al", "Zr", "Zr", "N", "N", "N", "N", "Zr", "Zr", "Zr", "Zr", "Zr", "Zr", "Zr", "Zr", "Zr", "Zr"], "cartesian_positions_angstrom": [[1.48, 0.433, -15.639], [0.151, 3.252, -15.449], [2.445, 4.568, -14.986], [1.716, 0.375, -13.602], [3.832, 0.178, -13.386], [0.027, 3.51, -13.342], [-2.202, 3.825, -13.305], [1.172, 1.982, -12.459], [3.291, 2.095, -12.245], [2.757, 5.409, -11.276], [3.576, 1.763, -10.192], [-1.414, 4.498, -9.877], [0.15, 2.013, -9.815], [1.199, 4.349, -9.81], [3.174, 1.827, -7.989], [0.017, 1.808, -7.87], [-1.59, 4.555, -7.877], [1.54, 4.519, -7.862], [3.125, 5.433, -7.325], [3.132, 0.02, -7.312], [1.609, 2.708, -7.309], [-1.567, 2.738, -7.309], [-0.01, -0.001, -5.435], [-1.572, 2.726, -5.433], [3.139, 0.01, -5.431], [1.581, 2.717, -5.43], [1.566, 4.539, -4.76], [3.15, 1.818, -4.747], [-1.578, 4.545, -4.758], [0.002, 1.814, -4.758], [1.573, 4.54, -2.798], [3.145, 1.816, -2.798], [-1.573, 4.54, -2.798], [0.0, 1.816, -2.798], [0.0, 0.0, -2.226], [-1.573, 2.724, -2.226], [3.145, 0.0, -2.226], [1.573, 2.724, -2.226], [0.0, 0.0, -0.334], [-1.573, 2.724, -0.334], [3.145, 0.0, -0.334], [1.573, 2.724, -0.334], [1.573, 4.54, 0.334], [3.145, 1.816, 0.334], [-1.573, 4.54, 0.334], [0.0, 1.816, 0.334], [1.573, 4.54, 2.3], [3.145, 1.816, 2.3], [-1.573, 4.54, 2.3], [0.0, 1.816, 2.3], [0.0, 0.0, 2.872], [-1.573, 2.724, 2.872], [3.145, 0.0, 2.872], [1.573, 2.724, 2.872], [0.002, 0.004, 4.765], [-1.571, 2.728, 4.765], [3.141, -0.0, 4.798], [1.569, 2.723, 4.798], [1.589, 4.551, 5.402], [3.163, 1.828, 5.403], [-1.593, 4.531, 5.423], [-0.02, 1.808, 5.422], [1.573, 2.719, 7.836], [-0.001, 5.446, 7.836], [3.188, 1.838, 7.42], [1.612, 4.561, 7.421], [-0.031, 1.798, 7.385], [-1.603, 4.522, 7.385], [3.178, 5.467, 8.088], [4.752, 2.744, 8.092], [0.536, 3.941, 10.214], [2.093, 1.208, 10.214], [0.234, 0.136, 10.031], [-1.333, 2.863, 10.038], [1.336, 2.583, 11.727], [-0.237, 5.307, 11.727], [3.887, 4.054, 11.568], [5.455, 1.335, 11.569], [2.241, 1.289, 13.208], [0.708, 4.034, 13.202], [4.623, 2.662, 14.765], [3.073, 5.404, 14.914], [-0.088, 5.368, 16.023], [1.485, 2.723, 16.028], [3.882, 3.994, 17.85], [5.397, 1.284, 17.792]]}, "structure_relaxed_in_r2scan": {"lattice_angstrom": [[6.291, 0.0, 0.0], [-3.145, 5.448, 0.0], [0.639, 0.835, 34.145]], "species": ["Zr", "Zr", "N", "N", "Zr", "N", "Zr", "Zr", "N", "Ga", "Zr", "Ga", "Ga", "Ga", "N", "N", "N", "N", "Al", "Al", "Al", "Al", "N", "N", "N", "N", "Ga", "Ga", "Ga", "Ga", "N", "N", "N", "N", "Al", "Al", "Al", "Al", "N", "N", "N", "N", "Ga", "Ga", "Ga", "Ga", "N", "N", "N", "N", "Al", "Al", "Al", "Al", "N", "N", "N", "N", "Ga", "Ga", "Ga", "Ga", "Al", "Al", "N", "N", "N", "N", "Al", "Al", "Zr", "Zr", "N", "N", "N", "N", "Zr", "Zr", "Zr", "Zr", "Zr", "Zr", "Zr", "Zr", "Zr", "Zr"], "cartesian_positions_angstrom": [[1.468, 0.449, -15.602], [0.151, 3.187, -15.419], [2.403, 4.522, -14.882], [1.755, 0.267, -13.59], [3.882, 0.103, -13.384], [-0.009, 3.507, -13.314], [-2.217, 3.801, -13.29], [1.188, 1.916, -12.569], [3.278, 2.025, -12.228], [2.844, 5.4, -11.182], [3.496, 1.783, -10.181], [-1.377, 4.464, -9.86], [0.072, 2.081, -9.81], [1.211, 4.356, -9.795], [3.159, 1.83, -7.972], [0.014, 1.822, -7.851], [-1.584, 4.555, -7.86], [1.545, 4.531, -7.838], [3.13, 5.445, -7.341], [3.13, 0.022, -7.315], [1.598, 2.716, -7.308], [-1.572, 2.738, -7.318], [-0.008, 0.003, -5.43], [-1.574, 2.728, -5.422], [3.139, 0.013, -5.418], [1.58, 2.722, -5.413], [1.568, 4.544, -4.769], [3.148, 1.821, -4.752], [-1.58, 4.548, -4.768], [0.0, 1.816, -4.767], [1.573, 4.54, -2.798], [3.145, 1.816, -2.798], [-1.573, 4.54, -2.798], [0.0, 1.816, -2.798], [0.0, 0.0, -2.226], [-1.573, 2.724, -2.226], [3.145, 0.0, -2.226], [1.573, 2.724, -2.226], [0.0, 0.0, -0.334], [-1.573, 2.724, -0.334], [3.145, 0.0, -0.334], [1.573, 2.724, -0.334], [1.573, 4.54, 0.334], [3.145, 1.816, 0.334], [-1.573, 4.54, 0.334], [0.0, 1.816, 0.334], [1.573, 4.54, 2.3], [3.145, 1.816, 2.3], [-1.573, 4.54, 2.3], [0.0, 1.816, 2.3], [0.0, 0.0, 2.872], [-1.573, 2.724, 2.872], [3.145, 0.0, 2.872], [1.573, 2.724, 2.872], [0.015, 0.008, 4.759], [-1.554, 2.734, 4.756], [3.147, 0.0, 4.777], [1.574, 2.724, 4.777], [1.595, 4.552, 5.409], [3.172, 1.831, 5.402], [-1.579, 4.536, 5.453], [-0.006, 1.811, 5.453], [1.629, 2.743, 7.884], [0.046, 5.485, 7.883], [3.21, 1.852, 7.364], [1.624, 4.568, 7.38], [0.005, 1.815, 7.421], [-1.569, 4.543, 7.422], [3.166, 5.458, 8.105], [4.746, 2.739, 8.107], [0.419, 3.871, 10.276], [1.956, 1.128, 10.289], [0.148, 0.083, 10.058], [-1.396, 2.825, 10.062], [1.275, 2.556, 11.75], [-0.283, 5.276, 11.752], [3.82, 4.014, 11.625], [5.378, 1.291, 11.615], [2.195, 1.269, 13.226], [0.643, 3.997, 13.23], [4.559, 2.617, 14.794], [3.011, 5.365, 14.842], [-0.131, 5.344, 15.947], [1.449, 2.696, 15.969], [3.831, 3.974, 17.779], [5.367, 1.241, 17.688]]}}], "notes_on_the_results": {"notes": ["in cells 1 and 2 the two interfaces together hold much more N than the semiconductor's formula gives, as the search could add and remove atoms; a real contact with less N to draw on could have another barrier", "in 1 of its 2 cells the two crystals have mixed, so the interface isn't abrupt: the barrier there is that of the mixed layer found, and not of the contact's own crystal and face, and the interface energy includes the heat of that reaction, as far as this thin cell and short search let it go", "the search could add or remove atoms at the chemical potentials given, as if from a reservoir, and the interface energy includes what that gained; had the two crystals been their only source, with pure elements left over or the alloy's proportions shifted, the same cells would give −1.89 J/m², or less if those elements reacted in turn"]}, "run_times": ["structure search with the learned potential PET-MAD, 3 runs (70 to 163 atoms): 348 to 852 s each on 16 vCPUs (AMD EPYC).", "r²SCAN relaxation in our DFT code, 2 runs (70 to 86 atoms): 185 to 280 s each on 16 vCPUs (AMD EPYC, Intel Xeon).", "r²SCAN single point in our DFT code (70 atoms): 184 s on 16 vCPUs (AMD EPYC).", "r²SCAN single point in our DFT code (86 atoms): 87 s on 16 vCPUs (AMD EPYC)."]}